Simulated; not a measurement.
{"formula": "K3HoV2O8", "space_group": "P-3m1", "property": "electric field gradients and quadrupole couplings", "method": {"name": "r²SCAN", "program": "our DFT code", "known_error": "In our tests on 74 crystals, 83 quadrupole couplings of various elements lay typically 10% from the measured ones, and within 25% four times in five, though small ones can be far off."}, "notes": ["The gradients are for atoms at rest. Vzz is the tensor's principal value of largest size. A coupling is the size of eQVzz/h, for the isotope's tabulated quadrupole moment Q (Stone, IAEA, INDC(NDS)-0833, 2021). A site's number counts its element's sites in the structure's order.", "Any hyperfine field from the 4f moments of Ho is left out.", "The remaining notes are on the crystal's structure and ground state.", "Ho is calculated as trivalent, with its 4f electrons held in the core, so their moment and levels are left out. Its PAW file is pslibrary's, regenerated with an added f projector that was set by agreement with VASP.", "The gap in r²SCAN is usually too narrow, but the 4f levels that are left out, above all Pr's and Tb's, can really lie inside a wide gap, and make the real one narrower still."], "caution": "Some of these results are doubtful; see the notes after them.", "structure": {"cell": {"a": 5.902, "c": 7.51}, "sites": [["K", "1a", 0, 0, 0], ["K", "2d", "1/3", "2/3", 0.3182], ["Ho", "1b", 0, 0, 0.5], ["V", "2d", "1/3", "2/3", 0.7599], ["O", "2d", "1/3", "2/3", 0.9789], ["O", "6i", 0.1746, 0.8254, 0.6779]], "relaxed_in": "r²SCAN", "starting_structure": "a calculated one from the Open Quantum Materials Database"}, "values": {"sites": {"K1": {"Vzz_1e21_V_per_m2": -1.4, "asymmetry": 0.0, "isotope": "39K", "quadrupole_coupling_size_MHz": 2.04, "highest_NQR_line_MHz": 1.02}, "K2": {"Vzz_1e21_V_per_m2": -0.77, "asymmetry": 0.0, "isotope": "39K", "quadrupole_coupling_size_MHz": 1.12, "highest_NQR_line_MHz": 0.562}, "Ho": {"Vzz_1e21_V_per_m2": null}, "V": {"Vzz_1e21_V_per_m2": -2.78, "asymmetry": 0.0, "Vzz_axis": "along c (towards a neighbouring O)", "isotope": "51V", "quadrupole_coupling_size_MHz": 3.49, "highest_NQR_line_MHz": 0.748}, "O1": {"Vzz_1e21_V_per_m2": 0.31, "asymmetry": 0.0, "isotope": "17O", "quadrupole_coupling_size_MHz": 0.191, "highest_NQR_line_MHz": 0.057}, "O2": {"Vzz_1e21_V_per_m2": -1.88, "asymmetry": 0.85, "isotope": "17O", "quadrupole_coupling_size_MHz": 1.16, "highest_NQR_line_MHz": 0.315}}}, "ground_state": {"method": "r²SCAN", "program": "our DFT code", "energy_above_hull_meV_per_atom": 0, "magnetic_order_without_4f_moments": "none"}, "notes_on_the_results": {"notes": ["In 10²¹ V/m², Vzz comes out as −5.63 (asymmetry 0.00) at Ho. That isn't given as a value, since the 4f electrons are frozen as a round shell, which leaves out their own gradient.", "By Löwdin's projections, V's d orbitals hold 3.32 electrons, and dxy + dx²−y² − (dxz + dyz)/2 − dz² is −0.16, with z along the axis of Vzz. These counts move charge from anions to cations, so they compare only between sites with like neighbours, and to about 0.03 electron. A positive imbalance makes Vzz more positive, but uneven p orbitals, which aren't counted, often outweigh it.", "Where the asymmetry is near 1, Vzz's sign and axis say little."]}, "run_times": {"this_property": ["Our DFT code, r²SCAN single point with electric field gradients (14 atoms, 240 k-points): 10 s on 4 vCPUs (AMD EPYC).", "Our DFT code, r²SCAN single point (14 atoms, 240 k-points): 13 s on 4 vCPUs (AMD EPYC).", "Together these used 92 vCPU-seconds."]}}